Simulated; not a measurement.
{"material": "amorphous SiO₂/largely crystalline HfO₂ with an oxide layer of 75% Dy and 25% Sr", "family": "dipole layers between amorphous silica and largely crystalline hafnia", "design": {"dopant": "Dy", "codopant": "Sr", "share": 25}, "added_cations_1e14_per_cm2": {"Dy": 5.44, "Sr": 1.81}, "method": "Learned potentials made this structure. NEP89 quenched the two films, and PET-MAD relaxed them, and then, with every mass set to 25 u, melted the middle of the stack at 5000 K, held it at 3200 K for 4.5 ps, cooled it to 1400 K in 9 ps and then to 100 K, and relaxed it. r²SCAN in our DFT code at 500 eV (PAW, Γ point, dipole correction) then relaxed it for up to 12 steps, towards 0.12 eV/Å. Atoms tagged 0 stayed where the potentials put them, and those tagged 2 moved as one body. The undoped stacks' and crystalline oxides' values were calculated beforehand in our DFT code, with the same PAW files. A threshold shift is the vacuum step of a blank, which is the same stack with a layer of HfO₂, less this stack's. The learned potential is poor for open 4f shells, so it melted Y in place of Dy, and only the DFT relaxation tells the two apart. There Dy is trivalent, with its 4f electrons held in the core, so their levels are left out of the gap.", "check_against_measurements": "This method missed its check: for six elements, differences between mean shifts were 0.32 V off, where 0.25 was allowed and predicting no change gives 0.44. That supports a large change's direction, and not its size. The other quantities are unchecked. Measured with Dy alone, in other stacks: about −0.25 V from a 1 nm cap, of which an unknown share reached the interface (Van Elshocht et al., Journal of Vacuum Science and Technology B 27, 209, 2009). Measured with Sr alone, in other stacks: the most negative of five caps of unknown dose (Kirsch et al., Applied Physics Letters, 2008), whose shifts were 0.25 to 0.6 V in size (Sivasubramani et al., VLSI Symposium 2007).", "limits": "There is no silicon channel, gate metal or fixed charge, and the layer was put at the interface by hand. The potentials have no explicit long-range electrostatics. PET-MAD's energies favour large dipoles more than r²SCAN's do, so it probably exaggerates differences between layers. The slab's free faces can set its gap. The melt's height is fixed by an assumed volume for each oxide, which the added thickness mostly repeats.", "note": "This is one small glass. Its step scatters from glass to glass by 0.6 to 1.2 V, depending on the layer, so only the mean of many is a prediction. A state's shares are as our DFT code divides it among the atoms, and another division would give other shares.", "caution": "Some of these results are doubtful; see the notes after them.", "zero_of_the_shifts": "The blank only adds HfO₂ to HfO₂, which should shift nothing, yet its vacuum step lies 0.26 ± 0.05 V from that of the stack with no layer, for an unknown cause. So the zero of these shifts is unsure by about that much, and those from the blank were mostly more negative than the measured ones.", "threshold_shift_of_all_cells_V": {"mean": -0.654, "standard_error": 0.077, "cells": 128, "mean_from_the_stack_with_no_layer": -0.39}, "r2SCAN": {"vacuum_step_hafnia_less_silica_eV": -0.04, "slab_gap_eV": 3.907, "highest_filled_state_shares": {"O": 0.95, "Si": 0.0, "Hf": 0.04, "Dy": 0.01, "Sr": 0.0}, "lowest_empty_state_shares": {"O": 0.7, "Si": 0.15, "Hf": 0.02, "Dy": 0.11, "Sr": 0.02}, "threshold_shift_V": -1.255, "largest_force_left_eV_per_angstrom": 0.722, "dopants": {"Dy": {"effective_coordination_number": 5.27, "oxygen_bond_angstrom": 2.262, "share_of_its_oxygens_on_Si": 0.41, "share_of_its_oxygens_on_Hf": 0.67}, "Sr": {"effective_coordination_number": 6.01, "oxygen_bond_angstrom": 2.555, "share_of_its_oxygens_on_Si": 0.73, "share_of_its_oxygens_on_Hf": 0.55}}, "Si_O_Si_bridges": 40, "oxygens_on_one_Si": 16, "O_O_bonds": 0}, "structure_from_the_learned_potentials": {"cell_angstrom": [10.5, 10.5, 29.0], "elements": "O O Si O O O O Si O O O Si O O O Si O Si Si O O O O O O O Si O Si Si O O O Si O O Si O Si O Si O O O O Si O O Si O Si O O O O Si O O Si O O Si Si O O Si Si O Si Si O O O O Hf O O O O O O O O O Hf Hf O Hf Hf O O Hf O Hf O O O Hf O Hf Hf O O O O O O Hf Hf O O O Hf Hf O O Hf O Hf O O Hf O O O Hf O O O O Hf Hf O Hf O O O Hf O O O O Hf Hf O O Dy Dy O Dy O O Sr O O Sr O Dy O O O Dy Dy", "tags": "1000100110000110010010110010011010101111100110011111001110000100111100112212111222122212111221121121212122212211121212112222122111122211211121211111111111111111111", "positions_angstrom": [[6.463, 9.355, 9.789], [10.329, 9.98, 5.354], [3.38, 1.358, 6.058], [6.757, 5.049, 8.251], [0.645, 9.424, 9.9], [6.169, 8.656, 5.554], [4.841, 9.188, 7.737], [3.158, 6.712, 13.459], [6.301, 0.628, 16.25], [3.032, 5.545, 5.129], [8.821, 7.913, 5.43], [7.364, 7.682, 6.098], [7.902, 3.769, 6.282], [8.004, 7.471, 10.356], [2.849, 2.191, 10.216], [0.332, 0.782, 6.173], [10.494, 8.426, 7.463], [3.999, 2.119, 9.108], [10.331, 9.633, 8.552], [9.469, 2.91, 8.278], [7.886, 2.848, 12.116], [4.723, 3.605, 8.879], [4.631, 6.13, 9.6], [4.89, 0.786, 9.61], [10.488, 4.592, 6.574], [1.016, 7.548, 5.164], [10.206, 3.581, 9.592], [3.54, 8.05, 5.792], [9.413, 3.357, 6.718], [4.292, 7.182, 10.8], [2.359, 2.734, 12.76], [0.295, 0.471, 7.776], [0.392, 2.637, 10.708], [10.304, 8.426, 5.832], [3.081, 6.795, 11.793], [1.853, 0.997, 5.737], [0.172, 9.869, 11.412], [5.671, 7.09, 11.726], [1.755, 2.052, 11.445], [5.467, 1.653, 13.891], [1.383, 0.924, 16.603], [9.912, 2.078, 5.85], [6.963, 6.157, 5.794], [6.344, 4.412, 10.712], [0.845, 4.621, 9.049], [3.625, 4.202, 5.895], [1.872, 6.428, 7.295], [0.248, 8.628, 12.402], [7.695, 8.532, 9.13], [4.049, 8.679, 10.192], [5.601, 4.838, 9.361], [9.222, 0.063, 11.448], [3.558, 1.579, 7.664], [3.666, 2.724, 5.206], [7.884, 0.626, 14.259], [4.96, 9.683, 9.272], [1.343, 0.493, 11.857], [4.324, 0.111, 5.59], [2.386, 6.914, 5.811], [5.187, 4.408, 6.263], [7.48, 7.823, 7.697], [7.31, 7.078, 11.769], [4.714, 9.126, 6.135], [2.556, 3.998, 7.119], [7.508, 7.854, 13.174], [7.823, 4.216, 11.351], [6.716, 1.561, 14.989], [0.023, 0.563, 15.807], [6.7, 4.818, 6.64], [1.29, 4.928, 7.531], [7.907, 5.611, 12.25], [8.764, 9.693, 8.903], [6.435, 5.767, 23.806], [1.185, 8.521, 22.046], [2.922, 3.523, 18.245], [1.177, 5.794, 21.854], [10.332, 5.458, 15.871], [3.965, 3.097, 16.498], [1.362, 4.92, 18.105], [4.689, 8.523, 22.034], [4.688, 0.548, 21.849], [6.435, 0.517, 23.802], [2.69, 8.348, 16.367], [2.933, 5.769, 23.8], [9.938, 9.641, 22.343], [8.183, 1.804, 23.439], [2.957, 4.58, 20.186], [8.184, 7.053, 23.436], [1.096, 0.624, 19.773], [4.64, 7.338, 18.167], [4.37, 10.005, 18.044], [4.685, 1.806, 23.433], [4.684, 3.272, 22.044], [4.724, 0.572, 19.685], [6.367, 4.644, 20.277], [9.935, 8.206, 23.871], [1.048, 7.567, 18.228], [8.181, 1.459, 19.631], [6.433, 8.208, 23.858], [4.584, 5.944, 19.775], [4.685, 7.058, 23.428], [8.076, 8.236, 17.505], [6.433, 2.958, 23.867], [8.283, 3.041, 18.426], [1.181, 3.269, 22.043], [9.932, 5.764, 23.806], [8.191, 8.518, 22.046], [2.913, 8.526, 18.452], [9.93, 4.388, 22.336], [9.932, 2.956, 23.864], [6.831, 7.137, 19.532], [9.986, 4.648, 20.151], [8.288, 8.733, 19.457], [2.931, 4.389, 22.336], [2.842, 7.097, 19.945], [2.938, 8.208, 23.857], [5.807, 7.044, 14.274], [9.938, 0.516, 23.815], [8.137, 5.483, 19.724], [6.199, 5.817, 15.694], [2.932, 2.957, 23.863], [2.938, 9.641, 22.332], [8.19, 0.542, 21.858], [4.686, 5.793, 21.85], [9.513, 7.078, 19.744], [1.183, 1.805, 23.435], [2.939, 0.517, 23.8], [6.085, 1.898, 19.193], [10.209, 8.296, 15.48], [6.576, 9.892, 20.202], [0.968, 7.055, 16.29], [6.435, 4.39, 22.338], [8.181, 3.265, 22.043], [1.182, 7.055, 23.435], [10.007, 9.737, 20.248], [10.166, 1.907, 19.763], [8.182, 5.792, 21.854], [0.977, 6.125, 19.741], [4.623, 4.693, 18.254], [2.882, 9.812, 20.197], [1.18, 0.546, 21.854], [4.032, 8.057, 13.912], [6.441, 9.641, 22.332], [6.503, 7.013, 17.341], [6.102, 8.375, 15.69], [2.666, 0.744, 15.577], [8.638, 9.926, 16.172], [7.465, 0.813, 12.191], [3.006, 1.828, 19.38], [3.837, 3.123, 14.373], [9.046, 4.434, 10.322], [7.185, 2.991, 15.517], [9.861, 6.67, 13.607], [1.284, 2.458, 17.184], [7.703, 5.379, 17.75], [1.454, 9.599, 14.194], [8.469, 0.074, 18.303], [10.028, 3.879, 17.317], [1.744, 6.71, 14.203], [4.181, 5.494, 13.847], [1.502, 10.397, 17.905], [6.299, 3.468, 17.462], [4.477, 9.9, 15.927]]}, "structure_after_r2SCAN": {"cell_angstrom": [10.5, 10.5, 29.0], "elements": "O O Si O O O O Si O O O Si O O O Si O Si Si O O O O O O O Si O Si Si O O O Si O O Si O Si O Si O O O O Si O O Si O Si O O O O Si O O Si O O Si Si O O Si Si O Si Si O O O O Hf O O O O O O O O O Hf Hf O Hf Hf O O Hf O Hf O O O Hf O Hf Hf O O O O O O Hf Hf O O O Hf Hf O O Hf O Hf O O Hf O O O Hf O O O O Hf Hf O Hf O O O Hf O O O O Hf Hf O O Dy Dy O Dy O O Sr O O Sr O Dy O O O Dy Dy", "tags": "1000100110000110010010110010011010101111100110011111001110000100111100112212111222122212111221121121212122212211121212112222122111122211211121211111111111111111111", "positions_angstrom": [[6.478, 9.387, 9.762], [10.329, 9.98, 5.354], [3.38, 1.358, 6.058], [6.757, 5.049, 8.251], [0.684, 9.434, 9.88], [6.169, 8.656, 5.554], [4.841, 9.188, 7.737], [3.252, 6.935, 13.431], [6.721, 1.059, 16.144], [3.032, 5.545, 5.129], [8.821, 7.913, 5.43], [7.364, 7.682, 6.098], [7.902, 3.769, 6.282], [8.066, 7.489, 10.299], [2.82, 2.285, 10.14], [0.332, 0.782, 6.173], [10.494, 8.426, 7.463], [4.002, 2.136, 9.099], [10.331, 9.633, 8.552], [9.469, 2.91, 8.278], [7.746, 2.821, 11.888], [4.723, 3.605, 8.879], [4.595, 6.176, 9.53], [4.881, 0.806, 9.606], [10.488, 4.592, 6.574], [1.016, 7.548, 5.164], [10.177, 3.638, 9.593], [3.54, 8.05, 5.792], [9.413, 3.357, 6.718], [4.306, 7.212, 10.767], [2.488, 2.92, 12.688], [0.295, 0.471, 7.776], [0.388, 2.771, 10.753], [10.304, 8.426, 5.832], [3.112, 6.81, 11.767], [1.853, 0.997, 5.737], [0.321, 9.962, 11.402], [5.727, 7.159, 11.634], [1.804, 2.22, 11.427], [5.436, 1.441, 13.89], [1.669, 1.713, 16.444], [9.912, 2.078, 5.85], [6.963, 6.157, 5.794], [6.297, 4.583, 10.723], [0.822, 4.666, 9.04], [3.625, 4.202, 5.895], [1.872, 6.428, 7.295], [0.499, 8.811, 12.471], [7.71, 8.555, 9.112], [4.05, 8.718, 10.185], [5.568, 4.878, 9.341], [9.342, 0.099, 11.397], [3.558, 1.579, 7.664], [3.666, 2.724, 5.206], [8.078, 1.057, 14.05], [4.962, 9.705, 9.27], [1.44, 0.647, 11.782], [4.324, 0.111, 5.59], [2.386, 6.914, 5.811], [5.187, 4.408, 6.263], [7.48, 7.823, 7.697], [7.363, 7.102, 11.708], [4.714, 9.126, 6.135], [2.556, 3.998, 7.119], [7.578, 8.012, 13.028], [7.78, 4.28, 11.314], [6.788, 1.858, 14.75], [0.366, 1.233, 15.623], [6.7, 4.818, 6.64], [1.29, 4.928, 7.531], [7.95, 5.657, 12.24], [8.762, 9.727, 8.873], [6.705, 6.672, 23.663], [1.455, 9.426, 21.902], [3.236, 4.354, 18.06], [1.447, 6.698, 21.711], [10.397, 6.126, 16.015], [4.267, 3.741, 16.432], [1.769, 5.86, 17.867], [4.959, 9.428, 21.89], [4.958, 1.453, 21.706], [6.706, 1.422, 23.658], [2.967, 9.086, 16.25], [3.203, 6.673, 23.657], [10.208, 10.546, 22.2], [8.453, 2.709, 23.295], [3.187, 5.479, 20.028], [8.454, 7.958, 23.292], [1.313, 1.504, 19.628], [4.928, 8.159, 18.038], [4.62, 10.858, 17.913], [4.955, 2.711, 23.289], [4.954, 4.176, 21.9], [4.964, 1.472, 19.527], [6.638, 5.547, 20.173], [10.205, 9.111, 23.727], [1.304, 8.421, 18.139], [8.347, 2.204, 19.212], [6.703, 9.113, 23.714], [4.854, 6.764, 19.627], [4.955, 7.963, 23.284], [8.294, 8.923, 17.317], [6.703, 3.863, 23.724], [8.465, 3.38, 17.62], [1.451, 4.174, 21.899], [10.202, 6.669, 23.663], [8.461, 9.423, 21.902], [3.175, 9.384, 18.328], [10.2, 5.293, 22.192], [10.202, 3.861, 23.72], [7.089, 8.021, 19.386], [10.238, 5.486, 19.827], [8.566, 9.554, 19.292], [3.202, 5.294, 22.192], [3.14, 7.983, 19.832], [3.208, 9.112, 23.714], [5.883, 7.358, 14.187], [10.208, 1.42, 23.672], [8.388, 6.446, 19.647], [6.466, 6.267, 15.673], [3.202, 3.862, 23.72], [3.208, 10.545, 22.189], [8.46, 1.447, 21.714], [4.956, 6.698, 21.707], [9.807, 7.981, 19.676], [1.453, 2.709, 23.292], [3.209, 1.421, 23.656], [6.334, 2.763, 18.949], [10.51, 8.861, 15.412], [6.92, 10.834, 20.004], [1.23, 7.575, 16.294], [6.705, 5.294, 22.194], [8.451, 4.169, 21.9], [1.452, 7.96, 23.291], [10.28, 10.663, 20.111], [10.356, 2.799, 19.33], [8.452, 6.697, 21.711], [1.334, 6.983, 19.586], [4.945, 5.5, 18.102], [3.128, 10.71, 20.058], [1.45, 1.451, 21.711], [4.121, 8.312, 13.692], [6.712, 10.546, 22.189], [6.76, 7.678, 17.205], [6.184, 8.792, 15.487], [2.973, 1.502, 15.437], [9.015, 10.574, 15.996], [7.528, 0.765, 12.042], [3.272, 2.72, 19.262], [4.076, 3.289, 14.33], [8.984, 4.491, 10.259], [6.696, 3.445, 14.887], [9.944, 7.046, 13.755], [1.561, 3.264, 17.002], [7.96, 6.038, 17.726], [1.756, 10.077, 14.149], [8.84, 0.707, 18.083], [10.247, 4.544, 17.561], [1.908, 6.972, 14.295], [4.327, 5.779, 13.875], [1.794, 11.246, 17.787], [6.509, 4.275, 16.987], [4.758, 10.473, 15.804]]}, "notes_on_the_results": {"known_limit": "Where our DFT code holds a lanthanide's 4f shell in the core, it uses pslibrary's PAW files with an added f projector. That projector was set by agreement with VASP, so a repeat in VASP isn't wholly independent. "}, "run_times": ["melt and quench of 2 cells with the learned potential PET-MAD, 64 runs (163 atoms): 3,008 to 5,317 s each on 4 vCPUs (AMD EPYC, Intel Xeon).", "r²SCAN relaxation in our DFT code, 128 runs (163 atoms): 132 to 800 s each on 16 vCPUs (AMD EPYC, Intel Xeon).", "HSE06 single point in our DFT code, 4 runs (163 atoms): 485 to 1,202 s each on 16 vCPUs (AMD EPYC, Intel Xeon)."]}